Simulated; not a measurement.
{"material": "amorphous La₃₉Ti₃₇Si₂₄ oxide", "family": "optical oxide films and glasses", "design": {"base": "La", "second": "Si", "second_percent": 24, "third": "Ti", "third_percent": 37, "fourth": null, "fourth_percent": 0}, "nominal_atomic_percent": {"La": 13.9, "O": 64.35, "Si": 8.56, "Ti": 13.19}, "method": "One cell of this glass, which learned potentials quenched from the melt and DFT then relaxed. One cell's values scatter about the glass's. Springs kept the hot anions from pairing. So fast a quench leaves more disorder than a real glass has, and the composition may really crystallise or unmix. VASP then calculated the cells in r²SCAN+rVV10 at one k-point, without spin. A cell counts as relaxed if no force is over 0.15 eV/Å. A learned potential proposes how the ions follow a strain or a field, and directions in which it slides are pinned. That can leave one cell's modulus a fifth too high. The moduli are Voigt's averages, an upper bound. Neighbours are counted within 1.32 times the cation's usual distance to its three nearest anions, and their means are over the cations. The mean bond length averages each kind of bond's median. The formation energy is from the elements' crystals and molecules, whose runs had their own cutoff and k-meshes, with no correction. The electrons' responses are plain r²SCAN's. The spectrum is of independent electrons on a finer mesh, with the empty bands raised by HSE06's shift. Tauc's line is fitted where α is 30,000 to 200,000 per cm, and no gap is given where it ends well below the cells' lowest transitions. The index is at 633 nm, from ε∞ in a finite field, with that spectrum's dispersion.", "check_against_measurements": {"summary": "Against measurements on dense films and bulk glasses of oxides and oxynitrides, this method's mean error, and its root-mean-square error in a change, were: density 1% low and 5% (45 cases); Young's modulus 18% low and 21% (29 cases); index 1% high and 3% (34 cases); dielectric constant κ 3% low and 37% (76 cases); Tauc gap 13% low and 23% (31 cases, and 1 with no value). Over amorphous materials of all sorts, they were 1% high and 2% for 50 bond lengths, and 1% high and 13% for 53 coordination numbers. No formation energy or thermal conductivity was compared.", "properties": {"density": {"bar": "met", "least_change_taken_as_resolved": "12%"}, "Young's modulus": {"bar": "missed, with an error in a change of 21% (23% among films), against a bar of 11% and 64% for predicting no change", "least_change_taken_as_resolved": "26%"}, "refractive index": {"bar": "missed, with an error in a change of 4.1% among films, against a bar of 3.5% and 19% for predicting no change", "least_change_taken_as_resolved": "7%"}, "dielectric constant κ": {"bar": "missed, with an error in a change of 37% (45% among films), against a bar of 15% and 90% for predicting no change", "least_change_taken_as_resolved": "57%"}, "Tauc gap": {"bar": "missed, with an error in a change of 23%, against a bar of 9% and 39% for predicting no change", "least_change_taken_as_resolved": "26%"}, "mean bond length": {"bar": "missed, with an error in a change of 2.7% among films, against a bar of 2% and 22% for predicting no change", "least_change_taken_as_resolved": "4%"}, "mean coordination number": {"bar": "missed, with an error in a change of 13% (15% among films), against a bar of 10% and 69% for predicting no change", "least_change_taken_as_resolved": "17%"}}}, "known_limit": "In the comparison with measurements, five of nine films with much La or Zr had a calculated κ of 1.6 to 1.8 times the measured one, though two of LaLuO₃ had a third too little. So a rise in κ that comes from adding either may not be real.", "atoms_in_the_cell": {"La": 14, "O": 63, "Si": 8, "Ti": 13}, "density_g_per_cm3": 4.723, "youngs_modulus_gpa": 83.803, "mean_coordination": 5.943, "mean_bond_length_angstrom": 2.192, "formation_energy_ev_per_atom": -3.469, "static_dielectric_constant": 21.334, "refractive_index": 2.019, "tauc_gap_ev": 4.657, "bulk_modulus_gpa": 64.11, "shear_modulus_gpa": 32.681, "electronic_dielectric_constant": 3.937, "hse06_gap_between_levels_at_gamma_ev": 4.779, "failures": [], "structure_from_the_learned_potential": {"cubic_cell_side_angstrom": 11.038, "positions_angstrom": {"La": [[9.609, 6.555, 3.199], [3.176, 8.051, 7.74], [5.475, 6.011, 10.205], [10.877, 6.538, 7.384], [10.434, 2.949, 4.867], [7.821, 1.711, 2.716], [2.643, 5.888, 4.305], [0.36, 10.781, 7.312], [7.686, 9.007, 8.911], [0.519, 3.253, 9.122], [6.088, 2.01, 9.977], [1.54, 0.49, 0.57], [5.351, 2.811, 6.171], [6.83, 8.968, 1.853]], "O": [[4.93, 6.363, 7.869], [8.746, 4.396, 7.237], [8.866, 10.813, 1.235], [1.574, 1.15, 9.374], [2.997, 6.43, 0.041], [10.638, 10.5, 10.198], [9.881, 1.496, 6.836], [7.925, 1.982, 0.384], [9.685, 7.969, 9.326], [5.063, 7.034, 1.667], [3.271, 3.776, 2.678], [9.096, 9.086, 3.221], [0.475, 5.082, 3.013], [9.268, 2.755, 9.256], [1.783, 3.427, 4.796], [6.355, 10.236, 10.722], [0.645, 4.263, 6.832], [10.915, 9.883, 5.116], [1.848, 9.083, 0.195], [2.402, 7.609, 2.626], [7.485, 7.174, 7.478], [10.716, 1.995, 0.144], [4.522, 2.015, 8.2], [9.75, 7.545, 5.534], [0.395, 6.866, 10.73], [1.131, 4.391, 0.142], [7.224, 8.71, 4.972], [4.989, 6.531, 4.325], [4.257, 1.752, 4.321], [3.478, 4.348, 6.371], [4.31, 10.047, 4.397], [2.999, 0.757, 2.34], [3.961, 0.178, 10.126], [2.841, 10.494, 7.436], [2.047, 2.157, 7.189], [0.204, 10.373, 2.452], [8.209, 0.371, 9.053], [6.536, 5.044, 5.917], [7.775, 2.88, 5.166], [7.298, 6.86, 2.889], [4.785, 3.856, 0.001], [7.098, 2.358, 7.761], [1.7, 5.545, 8.923], [9.967, 8.396, 0.953], [9.562, 5.285, 9.37], [0.941, 8.666, 8.464], [8.957, 9.958, 6.948], [9.663, 0.806, 3.954], [5.965, 4.641, 2.598], [9.535, 3.303, 2.629], [6.435, 10.811, 3.285], [4.388, 9.623, 1.25], [1.201, 0.949, 4.49], [7.048, 4.359, 9.505], [7.589, 7.225, 10.786], [1.812, 6.996, 6.136], [6.622, 0.261, 6.244], [9.143, 5.041, 4.871], [4.554, 8.512, 9.894], [1.004, 2.447, 2.287], [9.647, 5.439, 1.064], [5.239, 8.665, 6.644], [5.482, 1.822, 1.818]], "Si": [[4.767, 9.91, 10.688], [9.836, 9.694, 1.896], [2.082, 3.577, 6.406], [1.602, 5.808, 10.511], [8.484, 4.12, 8.837], [5.803, 6.242, 2.952], [7.992, 4.386, 5.775], [0.021, 11.027, 3.986]], "Ti": [[9.261, 1.117, 10.614], [4.798, 3.494, 1.761], [9.059, 9.113, 5.295], [4.598, 0.349, 3.206], [3.131, 0.893, 8.424], [3.176, 7.985, 1.172], [5.884, 9.864, 5.374], [10.943, 3.978, 1.713], [9.354, 6.607, 10.729], [6.055, 6.849, 6.552], [0.252, 8.777, 10.182], [8.154, 0.995, 7.273], [2.383, 2.22, 3.41]]}}, "structure_relaxed_by_dft": {"cubic_cell_side_angstrom": 11.013, "positions_angstrom": {"La": [[9.595, 6.551, 3.181], [3.144, 8.02, 7.737], [5.466, 5.992, 10.196], [10.818, 6.511, 7.373], [10.429, 2.942, 4.858], [7.795, 1.727, 2.722], [2.615, 5.887, 4.287], [0.386, 10.758, 7.274], [7.656, 8.99, 8.896], [0.505, 3.24, 9.095], [6.075, 2.0, 9.977], [1.535, 0.478, 0.558], [5.347, 2.797, 6.164], [6.816, 8.961, 1.853]], "O": [[4.899, 6.342, 7.888], [8.735, 4.393, 7.207], [8.835, 10.781, 1.233], [1.566, 1.146, 9.345], [2.994, 6.421, 0.028], [10.591, 10.468, 10.174], [9.884, 1.508, 6.834], [7.907, 1.978, 0.396], [9.649, 7.938, 9.298], [5.044, 7.02, 1.66], [3.265, 3.778, 2.678], [9.082, 9.057, 3.215], [0.48, 5.071, 3.02], [9.24, 2.729, 9.238], [1.791, 3.421, 4.788], [6.349, 10.23, 10.702], [0.642, 4.249, 6.815], [10.914, 9.837, 5.095], [1.843, 9.062, 0.169], [2.368, 7.603, 2.602], [7.452, 7.147, 7.485], [10.692, 1.985, 0.152], [4.545, 1.999, 8.185], [9.716, 7.528, 5.521], [0.391, 6.844, 10.689], [1.142, 4.369, 0.14], [7.214, 8.723, 4.957], [4.964, 6.508, 4.309], [4.258, 1.746, 4.314], [3.492, 4.348, 6.35], [4.292, 10.013, 4.377], [2.986, 0.763, 2.33], [3.947, 0.193, 10.112], [2.847, 10.466, 7.43], [2.073, 2.157, 7.177], [0.212, 10.349, 2.438], [8.168, 0.373, 9.041], [6.518, 5.033, 5.903], [7.751, 2.876, 5.127], [7.283, 6.861, 2.889], [4.75, 3.839, 11.004], [7.112, 2.382, 7.744], [1.699, 5.524, 8.885], [9.952, 8.367, 0.944], [9.54, 5.256, 9.347], [0.913, 8.653, 8.425], [8.968, 9.939, 6.947], [9.642, 0.797, 3.958], [5.965, 4.629, 2.575], [9.52, 3.293, 2.627], [6.421, 10.798, 3.298], [4.372, 9.608, 1.251], [1.207, 0.955, 4.494], [7.026, 4.348, 9.489], [7.562, 7.224, 10.775], [1.798, 6.972, 6.13], [6.606, 0.262, 6.26], [9.135, 5.038, 4.849], [4.554, 8.501, 9.862], [1.003, 2.444, 2.282], [9.632, 5.426, 1.065], [5.219, 8.625, 6.622], [5.462, 1.815, 1.791]], "Si": [[4.759, 9.898, 10.666], [9.815, 9.666, 1.887], [2.092, 3.58, 6.397], [1.602, 5.786, 10.476], [8.455, 4.091, 8.802], [5.79, 6.229, 2.94], [7.978, 4.382, 5.745], [0.033, 11.0, 3.977]], "Ti": [[9.236, 1.101, 10.599], [4.783, 3.487, 1.751], [9.046, 9.105, 5.286], [4.583, 0.345, 3.19], [3.134, 0.902, 8.407], [3.167, 7.974, 1.158], [5.861, 9.848, 5.365], [10.92, 3.97, 1.709], [9.32, 6.585, 10.697], [6.016, 6.818, 6.564], [0.243, 8.752, 10.152], [8.154, 0.998, 7.271], [2.383, 2.218, 3.402]]}}, "run_times": ["melt and quench on the learned potential PET-MAD-S 1.6 (with VASP's single points, to correct its pressure), 6 runs (98 to 101 atoms): 5,763 to 11,976 s each on 4 vCPUs (AMD EPYC).", "r²SCAN+rVV10 relaxation in VASP, 6 runs (98 to 101 atoms): 455 to 1,362 s each on 16 vCPUs (AMD EPYC, Intel Xeon).", "r²SCAN response to a field in VASP, 4 runs (98 to 101 atoms): 2,800 to 3,387 s each on 16 vCPUs (AMD EPYC).", "r²SCAN+rVV10 force constants in VASP, 4 runs (98 to 101 atoms): 833 to 1,207 s each on 16 vCPUs (AMD EPYC).", "r²SCAN+rVV10 elastic constants in VASP, 6 runs (98 to 101 atoms): 1,222 to 4,411 s each on 16 vCPUs (AMD EPYC, Intel Xeon).", "HSE06 levels in VASP, 4 runs (98 to 101 atoms): 234 to 577 s each on 16 vCPUs (AMD EPYC).", "r²SCAN optical spectrum in VASP, 4 runs (98 to 101 atoms): 669 to 1,714 s each on 16 vCPUs (AMD EPYC, Intel Xeon)."]}